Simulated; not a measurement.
{"formula": "TiFeP", "space_group": "Pnma", "property": "surface energy and work function", "of": {"face": "(1 0 0)", "terminations": ["half a plane of Ti, with Ti at 0.42 Å beneath it as cut", "half a plane of Ti, with Fe at 0.62 Å beneath it as cut"]}, "method": {"name": "r²SCAN on a slab", "program": "dft", "known_error": "In our r²SCAN tests on four faces of Fe and Ni, work functions were 0.25 to 1.0 eV too low, and Fe's mean surface energy matched measurement; other magnets' are untested."}, "notes": ["The slab was started in the crystal's magnetic order, and no other was tried at the face.", "The surface stress is rough: in our test on one face of a metal, it went from 0.8 to 1.9 N/m with the mesh and the thickness.", "The moments are sizes, for each element's outermost atoms, however deep those lie. Each is within a sphere whose radius is about 0.4 of its atom's shortest bond, so a change in that bond at the face changes the value by that alone.", "The cut leaves half of one plane on each side, and a face that ends in a whole plane can have very different values.", "The cut breaks 24.3 Ti–Fe (2.76 to 2.96 Å), 18.2 Ti–P (2.50 to 2.57 Å), 12.2 Ti–Ti (3.01 to 3.27 Å), 8.1 Fe–Fe (2.55 Å) and 8.1 Fe–P (2.35 Å) bonds per nm², for the two new faces together.", "The slab's two sides differ, so its energy and stress are their means, and any pair of numbers is in the order of the terminations.", "The slab is bare and stoichiometric. A learned potential (PET-OMat) chose its cut and starting positions, from which r²SCAN relaxed it, with its middle held. A reconstruction may have been missed, and no other thickness was tried.", "The remaining notes are on the crystal's structure and ground state.", "r²SCAN puts the magnetic metals Cr, Fe and Co too low in energy beside many of their compounds, so one that has been made can seem unstable, most of all where that element is among its competing phases.", "r²SCAN can give a metal moments that are too large, or that the real one lacks, and can choose the wrong order."], "values": {"mean_surface_energy_J_per_m2": 2.49, "work_function_eV": [3.36, 3.51], "mean_tensile_surface_stress_averaged_over_directions_N_per_m": 0.0, "outer_atoms_move_out_from_slab_middle_A": [{"Ti": -0.15}, {"Ti": -0.25}], "moment_within_spheres_of_topmost_atoms_μB": [{"Fe": 2.06}, {"Fe": 2.42}], "their_moment_within_spheres_in_the_crystal_μB": [{"Fe": 2.05}, {"Fe": 2.05}]}, "structure": {"cell": {"a": 6.115, "b": 3.433, "c": 7.19}, "sites": [["Ti", "4c", 0.0344, 0.25, 0.1691], ["Fe", "4c", 0.1356, 0.25, 0.5634], ["P", "4c", 0.2604, 0.25, 0.8688]], "relaxed_in": "r²SCAN", "starting_structure": "a calculated one from the Materials Project", "slab": {"atoms": 48, "thickness_A": 12.2, "surface_cell": {"a": 3.43, "b": 14.38, "gamma": 90.0}}}, "ground_state": {"method": "r²SCAN", "program": "dft", "energy_above_hull_meV_per_atom": 16, "magnetic_order": "antiferromagnetic"}, "notes_on_the_results": {"notes": ["Another cut of this face gives 2.49 J/m², as the mean of its two sides.", "The remaining notes are on the crystal's structure and ground state.", "The crystal lies 16 meV per atom above another structure of this formula, one from the Materials Project in space group P-62m."]}, "run_times": {"this_property": ["The learned potential PET-OMat, first guess at the structure, which DFT may not use (12 atoms): 7 s on 4 vCPUs (AMD EPYC).", "The learned potential PET-OMat, screening and relaxations of candidate slabs, 3 runs (at most 96 atoms): from 46 s (1 face) to 3.7 min (13 faces) on 16 vCPUs (AMD EPYC), summing to 5.3 min.", "r²SCAN relaxation in a fixed cell, 5 runs (spin-polarised, cell with vacuum): from 60 s (24 atoms, 66 k-points, 6 steps) to 5.2 min (48 atoms, 33 k-points, 6 steps) on 16 vCPUs (AMD EPYC), summing to 15 min.", "r²SCAN single point, 9 runs (spin-polarised): from 39 s (12 atoms, 1,440 k-points) to 6.8 min (48 atoms, 64 k-points, cell with vacuum) on 16 vCPUs (AMD EPYC), summing to 21 min.", "Together these used 11 vCPU-hours.", "These runs were for 5 cuts of its faces together."]}}